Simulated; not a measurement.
{"formula": "Y8AuGe5", "space_group": "I-4", "property": "electric field gradients and quadrupole couplings", "method": {"name": "r²SCAN", "program": "dft", "known_error": "These runs use's own PAW data, which differ from the ground state's."}, "notes": ["The gradients are for atoms at rest. Vzz is the tensor's principal value of largest size. A coupling is the size of eQVzz/h, for the isotope's tabulated quadrupole moment Q (Stone, IAEA, INDC(NDS)-0833, 2021). A site's number counts its element's sites in the structure's order.", "Spin–orbit coupling is left out, which can move the gradients at and beside Au. In our tests it moved some heavy elements' by next to nothing, and Bi's in Bi₂Se₃ by over half."], "caution": "Some of these results are doubtful; see the notes after them.", "values": {"sites": {"Y1": {"Vzz_1e21_V_per_m2": 3.24, "asymmetry": 0.71}, "Y2": {"Vzz_1e21_V_per_m2": -1.84, "asymmetry": 0.38}, "Au": {"Vzz_1e21_V_per_m2": -39.8, "asymmetry": 0.0, "Vzz_axis": "along c", "isotope": "197Au", "quadrupole_coupling_size_MHz": 527, "highest_NQR_line_MHz": 263}, "Ge1": {"Vzz_1e21_V_per_m2": 6.42, "asymmetry": 0.0, "isotope": "73Ge", "quadrupole_coupling_size_MHz": 30.4, "highest_NQR_line_MHz": 5.07}, "Ge2": {"Vzz_1e21_V_per_m2": 5.96, "asymmetry": 0.5, "isotope": "73Ge", "quadrupole_coupling_size_MHz": 28.2, "highest_NQR_line_MHz": 4.61}}}, "structure": {"cell": {"a": 8.825, "c": 8.911}, "sites": [["Y", "8g", 0.0657, 0.3175, 0.9415], ["Y", "8g", 0.0676, 0.1868, 0.3139], ["Au", "2a", 0, 0, 0], ["Ge", "2c", 0, 0.5, 0.25], ["Ge", "8g", 0.1273, 0.251, 0.6262]], "relaxed_in": "r²SCAN", "starting_structure": "a calculated one from the Alexandria database"}, "ground_state": {"method": "r²SCAN", "program": "dft", "energy_above_hull_meV_per_atom": 45, "magnetic_order": "none"}, "notes_on_the_results": {"notes": ["By Löwdin's projections in the DFT code, Au's d orbitals hold 9.57 electrons, and dxy + dx²−y² − (dxz + dyz)/2 − dz² is −0.02, with z along the axis of Vzz. These counts move charge from anions to cations, so they compare only between sites with like neighbours, and to about 0.03 electron. A positive imbalance makes Vzz more positive, but uneven p orbitals, which aren't counted, often outweigh it.", "The gradient at Au is less sure than the known error says. Those of linear gold(I) were 11 to 38% too small, and those of square-planar gold(III) up to 1.9 mm/s off, most of all where the measured one is near zero.", "At Y1, Y2, Ge1 and Ge2, a coarser mesh of k-points may change the gradient by up to a quarter, or by 0.04 × 10²¹ V/m² where it is small."]}, "run_times": {"this_property": ["r²SCAN single point with electric field gradients (14 atoms, 500 k-points): 2.5 min on 4 vCPUs (Intel Xeon).", "r²SCAN single point with electric field gradients on a coarser k-mesh as a check (14 atoms, 256 k-points): 1.7 min on 4 vCPUs (Intel Xeon).", "r²SCAN single point (14 atoms, 256 k-points): 15 s on 16 vCPUs (AMD EPYC).", "Together these used 21 vCPU-minutes."]}}